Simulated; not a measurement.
{"formula": "YO2", "space_group": "P-1", "property": "lattice thermal conductivity", "of": {"temperature_K": 600}, "method": {"name": "the phonons' Boltzmann equation with three-phonon, four-phonon and isotope scattering but none by spins, and wave-like tunnelling between branches, on forces from r²SCAN", "program": "The DFT code, phono3py 4.13 and FourPhonon 1.3, with our own scripts for the force constants", "known_error": "In our tests near 300 K, some in PBEsol, crystals that were too anharmonic for this method or had imaginary modes came out at 0.3 to 4 times the measured value."}, "notes": ["The forces are those of the ferromagnetic state that was calculated, at 0 K. Heat that the spins carry is left out, and so is their scattering of phonons. That scattering would lower the lattice's part, above all where the spins are disordered. In our test at 300 K, MnF₂, MnO and MnTe, and NiO and Fe₂O₃ with a U, came out at 0.7 to 1.4 times their measured conductivities, but Cr₂O₃ at 3.4 times.", "An element's sites are numbered in the order in which the structure lists them.", "Wavevectors q are in the reciprocal axes of the conventional cell.", "The remaining notes are on the crystal's structure and ground state.", "Where the moments lie on non-metals, the gap in r²SCAN can be far narrower than a hybrid functional's.", "r²SCAN can choose the wrong magnetic order, or give one to a crystal that really has none."], "caution": "Some of these results are doubtful; see the notes after them.", "structure": {"cell": {"a": 3.718, "b": 5.601, "c": 6.576, "alpha": 112.44, "beta": 104.65, "gamma": 90.51}, "sites": [["Y", "1a", 0, 0, 0], ["Y", "2i", 0.3454, 0.4235, 0.7033], ["O", "2i", 0.1427, 0.9625, 0.4551], ["O", "2i", 0.1638, 0.376, 0.3205], ["O", "2i", 0.4921, 0.2261, 0.9476]], "relaxed_in": "r²SCAN", "starting_structure": "a calculated one from the Alexandria database"}, "values": {"conductivity_W_per_m_K": null}, "ground_state": {"method": "r²SCAN", "program": "dft", "energy_above_hull_meV_per_atom": 72, "magnetic_order": "ferromagnetic", "kind_of_order_is_decided_in_this_method": false}, "notes_on_the_results": {"notes": ["The conductivity isn't settled, since the calculation gives its phonons a mean width of 10.0% of their frequencies, which is too wide for the method, whose limit is 8%. That width may be the method's error, since the crystal has stiff bonds, with phonons up to 1152 cm⁻¹, and where such bonds swing, as in a molecular ion, this method can overstate four-phonon scattering. Without four-phonon scattering, whose calculated rates are unsure once they are so high, the mean width would be 4.9%. The fitted force constants give no imaginary phonon.", "The solution itself came to 3.03 W/(m K), as a mean over directions. That and the figures below may be far off, and count as no values. In our tests, crystals that were too anharmonic mostly came out at 0.4 to 0.9 times their measured conductivities, but CuI at 4 times. The force constants were fitted to the forces in 158 randomly displaced supercells, with Born charges found by perturbation theory with PBEsol, on the crystal as relaxed in that.", "By direction, the solution came to 3.44 W/(m K) along a, 2.64 along b and 2.76 along c, and its principal values are 2.50, 3.12 and 3.46. The lowest lies 28° from b.", "The heat capacity is 2.87 MJ/(m³ K). In displacements as large as classical thermal motion's, the cubic forces are 23% of the harmonic ones. The strongest bonds set that figure, which says little of a loosely held atom. Over all the modes, most of which carry little heat, the phonons' widths are on average 10.0% of their frequencies, and would be 4.9% without four-phonon scattering. Four-phonon collisions make 21% of the scattering of those that carry the heat.", "Half of the heat is carried by phonons below 68 cm⁻¹, and nine tenths below 245, in a spectrum that reaches 1152 and whose widest gap runs from 586 to 1116. Half is carried by free paths of over 12 nm, in modes that hold 0.76% of the heat capacity. Half is carried by phonons that are faster than 3.3 km/s, and half by those that live longer than 2.9 ps. These medians follow whichever modes still carry the heat, so more scattering can raise them.", "By frequency, in steps of 50 cm⁻¹ from zero, the shares of the heat are 34, 32, 15, 8, 2, 1, 1, 2 and 3%, with 3% above 450. By branch, counted from the lowest at each wavevector, the first 6 carry 21, 28, 20, 7, 4 and 4%, and the other 21 together 16%.", "These are the 8 modes with the largest shares of the heat on this mesh of 1,215 wavevectors, each with its number of equivalent wavevectors, its frequency, speed and lifetime, and their joint share: branch 3 at q = (0, 0, 1/9), ×2, 43 cm⁻¹, 6.7 km/s, 16 ps, 2.7%; branch 3 at q = (0, 1/9, −1/9), ×2, 51 cm⁻¹, 6.6 km/s, 11 ps, 2.1%; branch 3 at q = (0, 1/9, 0), ×2, 52 cm⁻¹, 7.1 km/s, 9.2 ps, 2.1%; branch 2 at q = (1/15, 0, 0), ×2, 25 cm⁻¹, 3.9 km/s, 32 ps, 1.9%; branch 3 at q = (1/15, 0, 0), ×2, 41 cm⁻¹, 6.6 km/s, 10 ps, 1.8%; branch 2 at q = (0, 0, 1/9), ×2, 26 cm⁻¹, 4.0 km/s, 26 ps, 1.7%; branch 2 at q = (0, 1/9, −1/9), ×2, 30 cm⁻¹, 3.9 km/s, 23 ps, 1.6%; branch 2 at q = (0, 1/9, 0), ×2, 27 cm⁻¹, 3.8 km/s, 24 ps, 1.6%. The modes nearest Γ also stand for the longer waves that the mesh misses, so their shares, and those of the lowest frequencies, depend on the mesh. The four-phonon rates are sampled at random, so the lifetime and share of a mode that is scattered mostly that way can be far off.", "It would be 28% higher without four-phonon scattering, the same with one isotope of each element, and the same by relaxation times, which treat every collision as resisting the flow. Tunnelling between modes gives 21% of it, or 0.63 W/(m K), which is left out of the shares of the heat above. Our own correction for the longest sound waves, which phono3py's mesh samples poorly, gives 11% of the conductivity. In grains of 100 nm, whose walls scatter every phonon, it is 2.52 W/(m K), or 83% as much. That includes 0.63 W/(m K) of tunnelling, which was calculated again with the walls' scattering added to the modes' widths. Of the heat in those grains, tunnelling aside, half is carried below 85 cm⁻¹ and nine tenths below 345, and the lowest three branches carry 62%. With tunnelling, the conductivity within such a grain is 3.01 W/(m K) along a, 2.15 along b and 2.22 along c. Tunnelling isn't calculated again for the mean values without four-phonon scattering and with one isotope of each element, but is held at 0.63 W/(m K).", "By the fitted force constants, the lowest optical mode at Γ is 76 cm⁻¹, with 86% of its kinetic energy on O (86% on O1) and 14% on Y; and the lowest mode of the waves that double the cell, at q = (0, 1/2, 1/2), is 52 cm⁻¹, with 82% of its kinetic energy on Y (45% on Y2 and 36% on Y1) and 18% on O. A mode can be low because its atoms are heavy, so these shares needn't show which atom is held most loosely.", "At 600 K its phonons are strongly damped. Heat then also shifts their frequencies, which is left out, and can change the value by a third or more. The widths and the four-phonon share may be too high, and the conductivity too low, since the crystal has stiff bonds, with phonons up to 1152 cm⁻¹, and where such bonds swing, as in a molecular ion, this method can overstate four-phonon scattering.", "A separate calculation of its harmonic spectrum, by frozen waves, found no imaginary mode at its own wavevectors.", "The remaining notes are on the crystal's structure and ground state.", "Another structure of this formula, one built by analogy with a form of NdO₂, in space group C2/m, lies 71 meV per atom below the crystal.", "The magnetic order is undecided, since the lowest states are too close to rank with confidence.", "The gap depends on the order: in r²SCAN and on the same k-points, another state, with opposed spins and no net moment, has a gap that is 0.13 eV wider."]}, "run_times": {"this_property": ["Drawing of randomly displaced supercells: 2 s on 4 vCPUs (Intel Xeon).", "r²SCAN single point, 162 runs (spin-polarised): from 6 s (27 atoms, 18 k-points) to 54 s (45 atoms, 18 k-points) on 16 vCPUs, summing to 37 min.", "PBEsol single point (9 atoms, 96 k-points, spin-polarised): 9 s on 4 vCPUs (AMD EPYC).", "PBEsol single point, 2 runs (9 atoms, 360 k-points, spin-polarised): 9 to 10 s each on 16 vCPUs (AMD EPYC).", "PBEsol relaxation (9 atoms, 200 k-points, spin-polarised, 7 steps): 11 s on 16 vCPUs (AMD EPYC).", "PBEsol single point with band energies, 3 runs (9 atoms, 360 k-points, spin-polarised): from 10 s (bands at 67 k-points) to 15 s (bands at 516 k-points) on 16 vCPUs (AMD EPYC), summing to 35 s.", "PBEsol DFPT permittivity and Born charges with their ground state (9 atoms, 360 k-points, further k-points of its own for the field's response, spin-polarised): 44 s on 16 vCPUs (AMD EPYC).", "phono3py and FourPhonon, phonon Boltzmann transport with three-phonon scattering and randomly sampled four-phonon processes, after a fit of force constants to given forces (9 atoms, 1,215 three-phonon q-points): 8.7 min on 16 vCPUs (AMD EPYC).", "Together these used 13 vCPU-hours."]}}